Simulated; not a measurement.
{"formula": "Mg5PdZn4", "space_group": "P4/mmm", "property": "relaxed structure and formation energy", "method": {"name": "r²SCAN", "program": "dft", "known_error": "On alloys and other crystals with few anions or none in our tests, it missed measured formation enthalpies by 0.05 eV per atom and volumes by 1.5% on average. Its competing phases and elements may have used any of our builds. Put on one zero, their energies agreed within 0.13 meV per atom in nine of ten, but about one magnetic run in fifty ended in another state."}, "notes": ["A learned potential took the relaxation's first steps, and DFT finished it. No distortion of lower symmetry was looked for, except any that an order of spins or orbitals brings, so the crystal may be unstable against one.", "The hull is built from a list of measured and predicted phases of these elements, in the same method. Most of those were relaxed by a learned potential and then loosely by DFT, which in a few left the potential's cell as it was.", "In our tests the cohesive energies of 22 transition metals missed by 0.4 eV per atom on average, and a compound carries its elements' errors in proportion.", "The states at the Fermi level are averaged over about 0.1 eV.", "A label such as Mg1 counts that element's sites, in the structure's order.", "The formation energy is relative to hcp Mg, fcc Pd (ferromagnetic in r²SCAN, unlike the real metal; the moments lower that metal by about 10 meV per Pd atom) and hcp Zn.", "Our list of phases has no other structure of this formula, so none was compared."], "values": {"formation_energy_eV_per_atom": -0.216, "energy_above_hull_meV_per_atom": 56, "cohesive_energy_eV_per_atom": 2.07, "band_gap_eV": 0.0, "states_at_fermi_level_per_eV_per_atom": 0.28, "unenhanced_sommerfeld_coefficient_mJ_per_K2_per_mol_of_atoms": 0.66, "density_g_per_cm3": 4.78, "volume_Å3_per_atom": 17.01, "magnetic_order": "none", "dimensions_of_bonding": 3, "is_polar": false, "nearest_neighbours_Å": {"Mg–Pd": 2.73, "Mg–Zn": 2.81}, "neighbours": {"Mg1": "8 Zn at 2.82 Å and 6 Mg (4 at 3.24 and 2 at 3.31 Å)", "Mg2": "8 Zn (4 at 2.83 and 4 at 2.84 Å) and 6 Mg (4 at 3.24 and 2 at 3.31 Å)", "Mg3": "4 Pd at 2.73 Å, 4 Zn at 2.81 Å and 6 Mg (1 at 2.99, 4 at 3.24 and 1 at 3.31 Å)", "Pd": "8 Mg at 2.73 Å and 2 Zn at 3.12 Å", "Zn1": "8 Mg (4 at 2.82 and 4 at 2.83 Å) and 6 Zn (4 at 3.24, 1 at 3.28 and 1 at 3.36 Å)", "Zn2": "8 Mg (4 at 2.81 and 4 at 2.84 Å), 1 Pd at 3.12 Å and 4 Zn at 3.24 Å"}, "shortest_distances_of_other_pairs_Å": {"Pd–Pd": 3.24}, "lowest_mixture_of_other_formulas": [{"formula": "Mg4PdZn", "space_group": "I422", "share_of_atoms": 0.5, "formation_energy_eV_per_atom": -0.331, "structure_is_from": "Alexandria"}, {"formula": "MgZn2", "space_group": "P6_3/mmc", "share_of_atoms": 0.4, "formation_energy_eV_per_atom": -0.165, "structure_is_from": "the Materials Project"}, {"formula": "Mg2PdZn3", "space_group": "R-3m", "share_of_atoms": 0.1, "formation_energy_eV_per_atom": -0.409, "structure_is_from": "Alexandria"}], "energy_above_that_mixture_meV_per_atom": 56}, "structure": {"cell": {"a": 3.237, "c": 16.235}, "sites": [["Mg", "1a", 0, 0, 0], ["Mg", "2g", 0, 0, 0.2041], ["Mg", "2g", 0, 0, 0.408], ["Pd", "1d", 0.5, 0.5, 0.5], ["Zn", "2h", 0.5, 0.5, 0.1012], ["Zn", "2h", 0.5, 0.5, 0.3079]], "relaxed_in": "r²SCAN", "before_relaxation": {"source": "a calculated one from the Alexandria database", "space_group": "P4/mmm", "cell": {"a": 3.21, "c": 17.136}, "sites": [["Mg", "1a", 0, 0, 0], ["Mg", "2g", 0, 0, 0.207], ["Mg", "2g", 0, 0, 0.4106], ["Pd", "1d", 0.5, 0.5, 0.5], ["Zn", "2h", 0.5, 0.5, 0.1029], ["Zn", "2h", 0.5, 0.5, 0.3101]]}}, "notes_on_the_results": {"notes": ["No lower state came from starting with parallel spins."]}, "run_times": {"relaxation_and_ground_state": ["The learned potential PET-MAD, first guess at the structure, which DFT may not use (10 atoms): 11 s on 4 vCPUs (AMD EPYC).", "r²SCAN single point, 5 runs (10 atoms): from 9 s (50 k-points, spin-polarised) to 15 s (484 k-points) on 4 vCPUs (AMD EPYC), summing to 62 s.", "r²SCAN relaxation (10 atoms, 256 k-points, 6 steps): 8 s on 16 vCPUs (AMD EPYC).", "r²SCAN single point with band energies (10 atoms, 288 k-points, bands at 141 k-points): 8 s on 16 vCPUs (AMD EPYC).", "Together these used 9.1 vCPU-minutes."]}}